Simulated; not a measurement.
{"formula": "UReC2", "space_group": "Pnma", "property": "orbital make-up of the electronic states", "method": {"name": "r²SCAN, with Löwdin's projections of the states", "program": "our DFT code", "known_error": "In our tests on 61 crystals, our DFT code and VASP agreed within 0.05 eV on a centre and 1 point on a share nine times in ten, but another choice of orbitals often changes a share by 10 to 60% of itself, and typically moves a centre by 0.1 eV, or by 0.3 for an early metal's d and 0.7 for a metal's p."}, "notes": ["Our DFT code projects the states on free atoms' orbitals, made orthogonal by Löwdin's method, and our own script averages over energy, so counts and shares are approximate.", "A shell's centre is the mean energy of the middle 80% of its filled states, over all its element's atoms, and its marks are the means around their 10% and 90% points. Its count includes its share of the bonds, so a formally empty shell has one too.", "Energies are from the Fermi level, and states are counted down to −12 eV, or −17 for U 6d and C 2p. A shell may have gaps between its marks, so its centre is a mean and needn't be a level. Weight in a distant band can pull a mark far out, and the centre too.", "In reality the 5f states of U are much changed by spin–orbit coupling and by correlation, which are left out, so their figures are only a rough guide.", "Densities of states are of both spins, and are converged to about 5%, except beside narrow peaks and in dips. Those at the Fermi level are averaged over about 0.1 eV, so beside a steep edge they take in its tail.", "The rest of the states lies in shells that aren't named, such as most elements' outer s, or in no orbital, as between the atoms. Most metals' empty p shells aren't projected on, so their neighbours' counts and shares take in part of that weight.", "The d shell of U is wide enough to take in part of the neighbours' states, so its weight in the filled states and at the Fermi level can be too high.", "These states are calculated without spin–orbit coupling, which would split Re 5d.", "The remaining notes are on the crystal's structure and ground state.", "A partly filled 5f shell has several states in r²SCAN, and a calculation can end in one that is up to 0.1 eV per atom above the lowest, with another gap and another ranking of the magnetic orders. In our tests, r²SCAN's volumes for metals with moments on uranium ran from 4% too small to 7% too large. In our tests against measurement, r²SCAN bound uranium's carbides too weakly, by 0.05 to 0.3 eV per atom, and most where they have least carbon.", "DFT can miss strong correlation in the 5f bands of uranium, so the real states at the Fermi level may be quite different.", "r²SCAN can give a metal moments that are too large, or that the real one lacks, and can choose the wrong order."], "caution": "The crystal's structure or ground state is in some doubt; see the notes after the results.", "values": {"filled_shells": {"U 6d": {"electrons_per_atom": 2.7, "centre_eV": null, "lower_mark_eV": null, "upper_mark_eV": -1.4}, "U 5f": {"electrons_per_atom": 2.8, "centre_eV": -1.36, "lower_mark_eV": -4.4, "upper_mark_eV": -0.2}, "Re 5d": {"electrons_per_atom": 5.3, "centre_eV": -4.05, "lower_mark_eV": -7.2, "upper_mark_eV": -1.0}, "C 2p": {"electrons_per_atom": 3.0, "centre_eV": -4.21, "lower_mark_eV": -6.5, "upper_mark_eV": -1.6}}, "states_at_the_fermi_level_per_eV_per_atom": 0.48, "mean_states_per_eV_per_atom_in_ranges_from_the_fermi_level": {"−1.5 to 0 eV": 0.56, "−0.3 to 0 eV": 0.47, "0 to 0.3 eV": 0.72, "0 to 1.5 eV": 1.31}, "shares_at_the_fermi_level_percent": {"U 5f": 66, "Re 5d": 20, "C 2p": 7, "U 6d": 6, "the rest": 2}, "states_at_the_fermi_level_per_eV_per_atom_of_its_element": {"U 6d": 0.11, "U 5f": 1.27, "Re 5d": 0.39, "C 2p": 0.066}}, "structure": {"cell": {"a": 5.629, "b": 3.189, "c": 10.992}, "sites": [["U", "4c", 0.0812, 0.25, 0.1411], ["Re", "4c", 0.4244, 0.25, 0.8957], ["C", "4c", 0.164, 0.25, 0.7571], ["C", "4c", 0.2411, 0.25, 0.4922]], "relaxed_in": "r²SCAN", "starting_structure": "a calculated one from the Materials Project"}, "ground_state": {"method": "r²SCAN", "program": "our DFT code", "energy_above_hull_meV_per_atom": 0, "magnetic_order": "ferromagnetic"}, "notes_on_the_results": {"notes": ["Part of U 6d lies far down, among the s bands, which pull its lower mark down to −11.7 eV, and can pull its centre too, which comes out at −5.18 eV, so neither is given as a value.", "Within 1.5 eV of the Fermi level the density of states, per eV and atom and averaged over about 0.1 eV, is highest (1.78) at the upper end of that range. Within 1.5 eV of the Fermi level it is lowest (0.39) at −1.35 eV.", "The remaining notes are on the crystal's structure and ground state.", "The ground state's moments on uranium are the spins alone, without the orbital moments that spin–orbit coupling brings. The real moments on uranium, and their order, may be quite different, and in many such metals they vanish."]}, "run_times": {"this_property": ["Our DFT code, r²SCAN single point with density of states (16 atoms, 308 k-points, 1,512-point k-mesh for the density of states, spin-polarised): 1.9 min on 16 vCPUs (AMD EPYC)."]}}